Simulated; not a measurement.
{"series": "Binding of Cl⁻, to give Pt(II) with n × chloride, at a net charge of +2 − n", "what_changes": "the number of ligands, n", "about": "These values are gathered from the members' own records, and the series may have further members that aren't given here. A pair of members is compared in the methods that have both. The methods disagree on it if two put it in opposite orders, each by more than any stated margin, and it's otherwise too close to tell if one is within that margin. Signs are counted likewise. A percentage is null where the mean size is within the margin. Agreement between methods doesn't show that they're right.", "quantities": [{"quantity": "log₁₀ K of binding, with 12 outer waters", "methods_and_checks": ["Single points in def2-TZVPD and SMD water, with any CCSD(T) in a local approximation (DLPNO) and near its basis limit, on B3LYP-D4's structures and vibrations of the lowest forms that a learned potential proposed, at 25 °C. Any CCSD(T) has ωB97M-V's outer waters. All methods share their arrangements, which scatter by about 6 kJ/mol a solute, so small differences between members may be chance. Against 553 binding constants that were measured, or follow from measured constants, ωB97M-V's values with 12 outer waters were 2.5 powers of ten off on average (50% of their mean size), with a mean error of +1.8. The other methods' average misses were: PBE0-D3(BJ) 3.3, r²SCAN-D4 2.9, CCSD(T) 2.5 (on 131). Between like-charged cases that differ only in the ion or the ligand, the 2741 changes were off by 67% of their measured mean size, and 92% of the 1754 of a power of ten or more had the right sign. Within one oxidation state, the 2708 changes were off by 67% of their measured mean size, and 92% of the 1736 of a power of ten or more had the right sign. The check of ωB97M-V, whose marks were 2 powers of ten, 50% and 85%, was missed."], "members": [{"member": "n = 1", "note": "[Pt(H₂O)₄]²⁺ + Cl⁻ ⇌ [PtCl(H₂O)₃]⁺ + H₂O.", "ωB97M-V": 5.7, "PBE0-D3(BJ)": 6.4, "r²SCAN-D4": 5.6, "CCSD(T)": 8.1}, {"member": "n = 2", "note": "[PtCl(H₂O)₃]⁺ + Cl⁻ ⇌ [PtCl₂(H₂O)₂] + H₂O.", "ωB97M-V": 3.5, "PBE0-D3(BJ)": 3.2, "r²SCAN-D4": 3.5, "CCSD(T)": 5.5}, {"member": "n = 3", "note": "[PtCl₂(H₂O)₂] + Cl⁻ ⇌ [PtCl₃(H₂O)]⁻ + H₂O.", "ωB97M-V": 3.8, "PBE0-D3(BJ)": 4.0, "r²SCAN-D4": 3.6, "CCSD(T)": 4.9}, {"member": "n = 4", "note": "[PtCl₃(H₂O)]⁻ + Cl⁻ ⇌ [PtCl₄]²⁻ + H₂O.", "ωB97M-V": -0.5, "PBE0-D3(BJ)": -0.1, "r²SCAN-D4": -1.5, "CCSD(T)": 0.2}], "agreement": {"margin": 0.5, "all methods": {"on_each_member's_sign": {"agree": 3, "disagree": 0, "too_close_to_tell": 1}, "on_each_pair's_order": {"agree": 5, "disagree": 1}}, "PBE0-D3(BJ) against ωB97M-V": {"on_each_member's_sign": {"agree": 3, "disagree": 0, "too_close_to_tell": 1}, "on_each_pair's_order": {"agree": 5, "disagree": 0, "too_close_to_tell": 1}, "mean_difference": 0.25, "mean_absolute_difference_as_percent_of_the_mean_size": 11.9, "mean_absolute_difference_in_changes_between_members_as_percent_of_their_mean_size": 16.9}, "r²SCAN-D4 against ωB97M-V": {"on_each_member's_sign": {"agree": 3, "disagree": 0, "too_close_to_tell": 1}, "on_each_pair's_order": {"agree": 5, "disagree": 0, "too_close_to_tell": 1}, "mean_difference": -0.325, "mean_absolute_difference_as_percent_of_the_mean_size": 9.6, "mean_absolute_difference_in_changes_between_members_as_percent_of_their_mean_size": 16.4}, "CCSD(T) against ωB97M-V": {"on_each_member's_sign": {"agree": 3, "disagree": 0, "too_close_to_tell": 1}, "on_each_pair's_order": {"agree": 5, "disagree": 0, "too_close_to_tell": 1}, "mean_difference": 1.55, "mean_absolute_difference_as_percent_of_the_mean_size": 45.9, "mean_absolute_difference_in_changes_between_members_as_percent_of_their_mean_size": 31.7}}}, {"quantity": "log₁₀ K of binding, with no outer waters", "methods_and_checks": ["Single points in def2-TZVPD and SMD water, with any CCSD(T) in a local approximation (DLPNO) and near its basis limit, on B3LYP-D4's structures and vibrations of the lowest forms that a learned potential proposed, at 25 °C. Each species' form was chosen by ωB97M-V, allowing for outer waters, and so needn't be its lowest without them, or in another method. Against 553 binding constants that were measured, or follow from measured constants, ωB97M-V's values with no outer waters were 9.3 powers of ten off on average (185% of their mean size), with a mean error of +9.3. The other methods' average misses were: PBE0-D3(BJ) 10.0, r²SCAN-D4 10.1, LC-ωPBE-D3(BJ) 10.4, CCSD(T) 9.1 (on 188). Between like-charged cases that differ only in the ion or the ligand, the 2741 changes were off by 121% of their measured mean size, and 93% of the 1754 of a power of ten or more had the right sign. Within one oxidation state, the 2708 changes were off by 120% of their measured mean size, and 93% of the 1736 of a power of ten or more had the right sign. The check of ωB97M-V, whose marks were 2 powers of ten, 50% and 85%, was missed."], "members": [{"member": "n = 1", "note": "[Pt(H₂O)₄]²⁺ + Cl⁻ ⇌ [PtCl(H₂O)₃]⁺ + H₂O.", "ωB97M-V": 17.0, "PBE0-D3(BJ)": 18.4, "r²SCAN-D4": 18.5, "LC-ωPBE-D3(BJ)": 17.5, "CCSD(T)": 19.4}, {"member": "n = 2", "note": "[PtCl(H₂O)₃]⁺ + Cl⁻ ⇌ [PtCl₂(H₂O)₂] + H₂O.", "ωB97M-V": 14.6, "PBE0-D3(BJ)": 15.8, "r²SCAN-D4": 16.0, "LC-ωPBE-D3(BJ)": 14.9, "CCSD(T)": 16.6}, {"member": "n = 3", "note": "[PtCl₂(H₂O)₂] + Cl⁻ ⇌ [PtCl₃(H₂O)]⁻ + H₂O.", "ωB97M-V": 11.0, "PBE0-D3(BJ)": 11.9, "r²SCAN-D4": 11.8, "LC-ωPBE-D3(BJ)": 11.4, "CCSD(T)": 12.2}, {"member": "n = 4", "note": "[PtCl₃(H₂O)]⁻ + Cl⁻ ⇌ [PtCl₄]²⁻ + H₂O.", "ωB97M-V": 6.5, "PBE0-D3(BJ)": 7.1, "r²SCAN-D4": 7.0, "LC-ωPBE-D3(BJ)": 6.6, "CCSD(T)": 7.2}], "agreement": {"margin": 0.5, "all methods": {"on_each_member's_sign": {"agree": 4, "disagree": 0}, "on_each_pair's_order": {"agree": 6, "disagree": 0}}, "PBE0-D3(BJ) against ωB97M-V": {"on_each_member's_sign": {"agree": 4, "disagree": 0}, "on_each_pair's_order": {"agree": 6, "disagree": 0}, "mean_difference": 1.02, "mean_absolute_difference_as_percent_of_the_mean_size": 8.4, "mean_absolute_difference_in_changes_between_members_as_percent_of_their_mean_size": 7.7}, "r²SCAN-D4 against ωB97M-V": {"on_each_member's_sign": {"agree": 4, "disagree": 0}, "on_each_pair's_order": {"agree": 6, "disagree": 0}, "mean_difference": 1.05, "mean_absolute_difference_as_percent_of_the_mean_size": 8.6, "mean_absolute_difference_in_changes_between_members_as_percent_of_their_mean_size": 10.3}, "LC-ωPBE-D3(BJ) against ωB97M-V": {"on_each_member's_sign": {"agree": 4, "disagree": 0}, "on_each_pair's_order": {"agree": 6, "disagree": 0}, "mean_difference": 0.325, "mean_absolute_difference_as_percent_of_the_mean_size": 2.6, "mean_absolute_difference_in_changes_between_members_as_percent_of_their_mean_size": 3.7}, "CCSD(T) against ωB97M-V": {"on_each_member's_sign": {"agree": 4, "disagree": 0}, "on_each_pair's_order": {"agree": 6, "disagree": 0}, "mean_difference": 1.57, "mean_absolute_difference_as_percent_of_the_mean_size": 12.8, "mean_absolute_difference_in_changes_between_members_as_percent_of_their_mean_size": 16.8}}}, {"quantity": "the product's shortest bond from the centre to that ligand, in Å", "methods_and_checks": ["B3LYP-D4 in C-PCM water, with no outer waters. Each species' form was chosen by ωB97M-V, allowing for outer waters, and so needn't be its lowest without them, or in another method."], "members": [{"member": "n = 1", "note": "In [PtCl(H₂O)₃]⁺.", "B3LYP-D4": 2.29}, {"member": "n = 2", "note": "In [PtCl₂(H₂O)₂].", "B3LYP-D4": 2.295}, {"member": "n = 3", "note": "In [PtCl₃(H₂O)]⁻.", "B3LYP-D4": 2.302}, {"member": "n = 4", "note": "In [PtCl₄]²⁻.", "B3LYP-D4": 2.361}]}]}